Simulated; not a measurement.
{"formula": "LiBO2", "space_group": "I-42d", "property": "elastic stiffness", "method": {"name": "r²SCAN, from the stresses under strains of about 1% with the atoms relaxed, at 0 K", "program": "dft", "known_error": "In our tests of r²SCAN on semiconductors and insulators without moments, the bulk modulus was typically 6% from the measured one (167 crystals), and the shear modulus 4%, mostly too high (57)."}, "notes": ["The constants are the independent ones, in Voigt's notation, with x along a and y in the plane of a and b.", "The first three moduli are a polycrystal's, as Hill's means of Reuss's and Voigt's bounds, and they give the sound speeds and the Debye temperature. The hydrostatic bulk modulus is a single crystal's, in the limit of zero pressure. The minimum conductivity is Cahill's estimate of what vibrations alone would carry in the same solid fully disordered, at high temperature, and isn't the crystal's.", "An elastically stable crystal can still have unstable vibrations.", "The remaining notes are on the crystal's structure and ground state.", "The measured crystal that matches it was made under high pressure, and may be only metastable at normal pressure.", "The gap in r²SCAN is typically 20 to 30% too narrow, by our tests."], "structure": {"cell": {"a": 4.177, "c": 6.535}, "sites": [["Li", "4a", 0, 0, 0], ["B", "4b", 0, 0, 0.5], ["O", "8d", 0.3412, 0.25, 0.125]], "relaxed_in": "r²SCAN", "starting_structure": "a measured one from the Crystallography Open Database"}, "values": {"bulk_modulus_GPa": 172, "shear_modulus_GPa": 121, "young_modulus_GPa": 294, "poisson_ratio": 0.22, "elastically_stable": true, "elastic_constants_GPa": {"C11": 343, "C12": 41.7, "C13": 135, "C33": 241, "C44": 174, "C66": 108}, "density_g_per_cm3": 2.9, "hydrostatic_bulk_modulus_GPa": 172, "bulk_modulus_bounds_GPa": [172, 172], "shear_modulus_bounds_GPa": [109, 132], "universal_anisotropy_index": 1.0, "bulk_over_shear_modulus": 1.43, "young_moduli_along_x_y_z_GPa": [263, 263, 146], "linear_compressibilities_along_x_y_z_per_TPa": [1.88, 1.88, 2.05], "longitudinal_sound_speed_km_per_s": 10.7, "transverse_sound_speed_km_per_s": 6.46, "mean_sound_speed_km_per_s": 7.14, "debye_temperature_K": 1104, "minimum_lattice_thermal_conductivity_W_per_m_K": 3.6}, "measured": ["Measured on LiBO2 (P21/c): density 2.18 g/cm³.", "Measured on LiBO2 (phase not stated): density 2.18 g/cm³ (298 K, monoclinic)."], "ground_state": {"method": "r²SCAN", "program": "dft", "energy_above_hull_meV_per_atom": 0, "magnetic_order": "none"}, "run_times": {"this_property": ["r²SCAN relaxation in a fixed cell for the elastic constants, 2 runs (8 atoms, 7×7×7 k-mesh, 5 steps): 6 to 7 s each on 16 vCPUs (AMD EPYC).", "r²SCAN relaxation in a fixed cell for the elastic constants, 3 runs (8 atoms, 7×7×7 k-mesh): from 6 s (1 step) to 13 s (5 steps) on 4 vCPUs (AMD EPYC), summing to 31 s.", "Together these used 5.5 vCPU-minutes."]}}